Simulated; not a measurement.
{"formula": "V2IrPd", "space_group": "Pmmn", "property": "orbital make-up of the electronic states", "method": {"name": "r²SCAN, with Löwdin's projections of the states", "program": "our DFT code", "known_error": "In our tests on 61 crystals, our DFT code and VASP agreed within 0.05 eV on a centre and 1 point on a share nine times in ten, but another choice of orbitals often changes a share by 10 to 60% of itself, and typically moves a centre by 0.1 eV, or by 0.3 for an early metal's d and 0.7 for a metal's p."}, "notes": ["Our DFT code projects the states on free atoms' orbitals, made orthogonal by Löwdin's method, and our own script averages over energy, so counts and shares are approximate.", "A shell's centre is the mean energy of the middle 80% of its filled states, over all its element's atoms, and its marks are the means around their 10% and 90% points. Its count includes its share of the bonds, so a formally empty shell has one too.", "Energies are from the Fermi level, and states are counted down to −12 eV, or −17 for V 3d. A shell may have gaps between its marks, so its centre is a mean and needn't be a level. Weight in a distant band can pull a mark far out, and the centre too.", "Densities of states are of both spins, and are converged to about 5%, except beside narrow peaks and in dips. Those at the Fermi level are averaged over about 0.1 eV, so beside a steep edge they take in its tail.", "The rest of the states lies in shells that aren't named, such as most elements' outer s, or in no orbital, as between the atoms. Most metals' empty p shells aren't projected on, so their neighbours' counts and shares take in part of that weight.", "These states are calculated without spin–orbit coupling, which would split Ir 5d.", "The remaining notes are on the crystal's structure and ground state.", "r²SCAN can give a metal moments that are too large, or that the real one lacks, and can choose the wrong order."], "caution": "The crystal's structure or ground state is in some doubt; see the notes after the results.", "values": {"filled_shells": {"V 3d": {"electrons_per_atom": 3.8, "centre_eV": -1.93, "lower_mark_eV": -4.9, "upper_mark_eV": -0.3}, "Ir 5d": {"electrons_per_atom": 8.0, "centre_eV": -3.39, "lower_mark_eV": -5.3, "upper_mark_eV": -1.5}, "Pd 4d": {"electrons_per_atom": 9.1, "centre_eV": -4.01, "lower_mark_eV": -5.5, "upper_mark_eV": -1.9}}, "states_at_the_fermi_level_per_eV_per_atom": 0.67, "mean_states_per_eV_per_atom_in_ranges_from_the_fermi_level": {"−1.5 to 0 eV": 0.97, "−0.3 to 0 eV": 0.93, "0 to 0.3 eV": 0.6, "0 to 1.5 eV": 0.99}, "shares_at_the_fermi_level_percent": {"V 3d": 68, "Ir 5d": 12, "Pd 4d": 5, "the rest": 15}, "states_at_the_fermi_level_per_eV_per_atom_of_its_element": {"V 3d": 0.9, "Ir 5d": 0.32, "Pd 4d": 0.13}}, "structure": {"origin_choice": 2, "cell": {"a": 4.37, "b": 5.474, "c": 4.683}, "sites": [["V", "4e", 0.25, 0.5053, 0.1793], ["Ir", "2a", 0.25, 0.25, 0.6945], ["Pd", "2b", 0.25, 0.75, 0.6726]], "relaxed_in": "r²SCAN", "starting_structure": "a calculated one from the Alexandria database"}, "ground_state": {"method": "r²SCAN", "program": "our DFT code", "energy_above_hull_meV_per_atom": 84, "magnetic_order": "antiferromagnetic"}, "notes_on_the_results": {"notes": ["Within 1.5 eV of the Fermi level the density of states, per eV and atom and averaged over about 0.1 eV, is highest (1.41) at +1.25 eV. Within 1.5 eV of the Fermi level it is lowest (0.59) at +0.10 eV.", "The remaining notes are on the crystal's structure and ground state.", "In its magnetic order, a distortion shifts atoms by up to 0.02 Å, which is averaged out in the structure that is given."]}, "run_times": {"this_property": ["Our DFT code, r²SCAN single point with density of states (16 atoms, 7×7×7 k-mesh, 12×12×12 k-mesh for the density of states, spin-polarised): 3.6 min on 16 vCPUs (Intel Xeon)."]}}